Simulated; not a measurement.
{"formula": "CsMnAs", "space_group": "P4/nmm", "property": "effective masses", "method": {"name": "r²SCAN+rVV10 without spin–orbit coupling or phonons, as the bare bands' conductivity masses, averaged over each edge's carriers at 300 K", "program": "The DFT code and BoltzTraP2 26.3.1", "known_error": "We have no test on magnets, whose masses depend strongly on the functional."}, "notes": ["A carrier's mass is the harmonic mean over directions.", "The distance to the next band is the least at one k-point, among the states within 0.1 eV of the edge.", "Spin–orbit coupling splits a degenerate valence top, and can make the holes' density-of-states mass lighter.", "The moments are held in their order, which a real crystal may have lost at 300 K. Another order, even of nearly the same energy, can halve or double a heavy mass.", "Values are capped at 50 mₑ. A heavier mass is only rough, and the interpolation's noise can make it far too light.", "The remaining notes are on the crystal's structure and ground state.", "Without a U, the gap in r²SCAN+rVV10 of a compound with moments on an open d shell can be several times too narrow.", "r²SCAN+rVV10 can choose the wrong magnetic order, or give one to a crystal that really has none."], "structure": {"origin_choice": 2, "cell": {"a": 4.388, "c": 8.78}, "sites": [["Cs", "2c", 0.25, 0.25, 0.3536], ["Mn", "2a", 0.75, 0.25, 0], ["As", "2c", 0.25, 0.25, 0.8412]], "relaxed_in": "r²SCAN+rVV10", "starting_structure": "a calculated one from the Materials Project"}, "values": {"electron_mass_mₑ": 0.61, "electron_masses_by_direction_mₑ": {"in the ab plane": 0.49, "along c": 1.2}, "electron_density_of_states_mass_mₑ": 0.64, "effective_density_of_conduction_states_at_300_K_per_cm3": 1.3e+19, "distance_to_the_next_conduction_band_of_its_spin_eV": 0.0, "hole_mass_mₑ": 0.9, "hole_masses_by_direction_mₑ": {"in the ab plane": 0.6, "along c": "over 50"}, "hole_density_of_states_mass_mₑ": 3.5, "effective_density_of_valence_states_at_300_K_per_cm3": 1.6e+20, "distance_to_the_next_valence_band_of_its_spin_eV": 0.0}, "ground_state": {"method": "r²SCAN+rVV10", "program": "dft", "energy_above_hull_meV_per_atom": 0, "magnetic_order": "antiferromagnetic"}, "notes_on_the_results": {"notes": ["Holes: 0.60 mₑ in the ab plane and over 72 along c, with a harmonic mean of 0.90. Their density-of-states mass, with all bands and valleys, is 3.47 mₑ. Two bands of one spin meet at the edge, to within 5 meV.", "The magnetic cell is twice as large as the crystal's primitive cell. That folds the bands, so the next band can be the same one, brought from another wavevector."]}, "run_times": {"this_property": ["r²SCAN+rVV10 single point with band energies, 7 runs (12 atoms, 144 k-points, spin-polarised): from 8 s (bands at 1 k-point) to 61 s (bands at 320 k-points) on 16 vCPUs (AMD EPYC), summing to 3.8 min.", "BoltzTraP2, band interpolation and Boltzmann transport (12 atoms, 16 bands, 539 irreducible k-points): 20 s on 4 vCPUs (AMD EPYC).", "Together these used 61 vCPU-minutes."]}}